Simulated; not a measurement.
{"title": "Electromigration: the electrons' wind on dissolved Ge as it jumps into a vacancy of Ir", "method": "Plane-wave PAW DFT, at 570 eV with a Fermi–Dirac smearing of 0.1 eV and no spin–orbit coupling, in a cell of 64 sites at the cold lattice. r²SCAN relaxed this named jump's ends, from shaken starts, and its path, by a nudged elastic band of five images, and searched its start and top for lower electronic states. Other routes through the crystal weren't searched here. On a spline through that band, and with no further relaxation, 7 images (half of them by symmetry) gave self-consistent Hamiltonians on 5×5×5 k-points, which the program projected on s, p and d orbitals on 2×2×2. The highest energy is that of a parabola through the top three. The wind is from our own script, and not from that program. It sets each Hamiltonian into the infinite crystal, solves for the scattered waves at the Fermi level (broadened by 0.06 eV) to all orders, fills them as a current would with one relaxation time for all, and sums their work on the atom and its yielding neighbours. Between images it interpolates the Hamiltonians by a cubic, and takes more points of that wherever the force peaks. PBEsol, RPBE and LAK take the same path, scaled to each one's own volume of the crystal, and start from the same spin state. This is a jump in the bulk, whereas atoms in a thin line mostly move along its boundaries and faces. LAK's energies aren't given.", "our tests": "From cells of 64 sites to ones of 108 or 125, r²SCAN's K changed by 1 to 11% for the own atoms of Al, Cu and Mo, by 9 µΩ·cm (over half of a value near zero) for Rh's, and by 40% for Ni in NiAl. From about 100 sites to twice as many, it changed by 7% for that jump and by 4% for one of Al in CuAl2. Twice as many images changed it by 2% or less for Mn in Cu and Nb in Al3Nb, by 3 and 12 µΩ·cm (17% and nearly all, of values near zero) for Ir in IrAl and Rh in RhSi, and by 6 to 48% for Co in Cu, Rh, Ir, W and Co2Si, whose electronic state seems to switch on the way. A band of 11 images changed it by at most 5% in five crooked jumps, and twice the broadening raised Mo's by 11%. On unrelaxed jumps in PBEsol, a rough second route through the program's own linear response gave the force at the top within about 15% in Cu and Al and 35% in Mo. The single relaxation time is untested, and matters most where electrons and holes nearly cancel.", "lab check": "This method missed its lab check. Against 14 firmly measured effective charges times resistivities, nearly all in noble or simple metals, the main method had the wrong sign in 1 (sodium, whose cold cell distorted), and erred by a factor of 1.7 on average, with a wrong sign counted as tenfold. Against 14 less certain ones it had the wrong sign in 4, and the factor was 3.3. In transition metals its sign was wrong in 3 of 4. Most measurements include the direct force, and laboratories differ severalfold. We found none for Ru, Mo, Rh, Ir, W or a compound.", "host": {"formula": "Ir", "structure": "fcc", "space group": "Fm-3m (225)", "a, b and c in r²SCAN, Å": [3.846, 3.846, 3.846]}, "jump": {"sites": "from the Ir site to another", "length, Å": 2.72, "in units of a, b and c": [0.0, 0.5, 0.5]}, "result": {"about": "K is the current's work over the whole jump, divided by the jump's length, the charge e and the current density. It's negative where the atom is pushed along the electrons' flow, towards the anode, and K over the metal's resistivity is the wind's part of this jump's effective charge Z*. The field's direct force isn't in it. An element's measured Z* combines all the jumps that carry it through the crystal, and a solute's also has the flow of vacancies around it.", "the wind's coefficient K, in µΩ·cm, for a current along the jump": {"r²SCAN": 42, "PBEsol": 41, "RPBE": 40, "LAK": 40}, "K with the Fermi level 0.05 eV lower and higher, in r²SCAN": [43, 40], "direction": "As calculated, with the current along the jump, the wind pushes it against the electrons' flow in each method, and their range is 5% of their mean. K's real sign may be the opposite, since this method often had the wrong sign against the few, uncertain measurements in transition metals.", "the size of its mean force at 10 MA/cm², in r²SCAN, eV/µm": 0.042, "the highest energy over the start, with no current, eV": {"r²SCAN": 0.16, "PBEsol": 0.24, "RPBE": 0.16}, "rates": {"about": "The common logarithm of (kT/h) exp(−E/kT), per second, for this jump once the vacancy is there, with the highest energy as E. The prefactor is assumed, so it may be a power of ten or two off. In our tests, larger cells changed such barriers by up to 7%, or by up to about 2.5 powers of ten at 105 °C.", "105 °C": {"r²SCAN": 10.8, "PBEsol": 9.7, "RPBE": 10.8}, "400 °C": {"r²SCAN": 11.9, "PBEsol": 11.4, "RPBE": 11.9}}}, "along the path, in r²SCAN": {"the atom's progress along the jump at each image, Å": [0.24, 0.61, 0.98, 1.36, 1.74, 2.12, 2.49], "energy at each image, eV": [0.0, 0.06, 0.14, 0.16, 0.14, 0.06, 0.0], "K in each stretch between images, µΩ·cm": [137, 33, -17, -17, 33, 137], "its nearest atoms in r²SCAN, Å": {"at the start": ["4 Ir at 2.63", "2 Ir at 2.74", "4 Ir at 2.86", "1 Ir at 2.91"], "at the top": ["4 Ir at 2.42"]}, "the whole defect's resistivity, µΩ·cm per at.%": {"by our script, with Ziman's formula, along the jump": {"at the start": 6.14, "at the middle image": 6.16}}}, "series": ["The electrons' wind on dissolved Ge in conductors for wiring", "The electrons' wind on atoms that jump 2.72 Å into a vacancy of Ir"], "structures, in r²SCAN": {"crystal": {"primitive vectors, Å": [[0.0, 1.9228, 1.9228], [1.9228, 0.0, 1.9228], [1.9228, 1.9228, 0.0]], "atoms, Å": ["Ir 0 0 0"], "supercell, in primitive vectors": [[4, 0, 0], [0, 4, 0], [0, 0, 4]]}, "the jump's two sites, Å": [[0.0, 0.0, 0.0], [0.0, 1.9228, 1.9228]], "the atom and its nearest at the start, from its first site": ["Ge 0 0.167 0.167", "Ir -1.939 0.002 1.931", "Ir 1.94 1.932 0.002", "Ir 1.94 0.002 1.932", "Ir -1.94 1.932 0.002", "Ir -0.001 -1.92 1.937", "Ir 0 1.937 -1.919", "Ir 1.932 -0.001 -1.929", "Ir 1.932 -1.929 0", "Ir -1.933 -1.929 -0.001", "Ir -1.933 -0.001 -1.929", "Ir 0 -1.891 -1.891", "Ir 0 0.011 3.83", "Ir 0.001 3.831 0.01", "Ir -3.837 0 -0.001", "Ir 3.837 -0.001 -0.001", "Ir 0 -3.83 -0.004", "Ir 0 -0.004 -3.83"], "the atom and its nearest at the top, from its first site": ["Ge 0 0.961 0.961", "Ir 1.978 1.945 -0.022", "Ir -1.978 -0.023 1.944", "Ir 1.978 -0.023 1.945", "Ir -1.978 1.945 -0.022", "Ir 0 1.924 -1.921", "Ir 0 -0.001 3.843", "Ir -0.001 -1.921 1.924", "Ir 0.001 3.844 -0.001", "Ir -1.911 3.834 1.929", "Ir 1.911 -1.911 -0.006", "Ir -1.912 -1.911 -0.006", "Ir -1.912 -0.007 -1.912", "Ir 1.912 3.834 1.929", "Ir 1.912 1.93 3.835", "Ir -1.912 1.93 3.834", "Ir 1.912 -0.007 -1.911", "Ir 0 3.822 3.821", "Ir 0 -1.899 -1.898"]}, "run_times": ["r²SCAN relaxation of the perfect crystal (1 atoms): 4 s on 8 vCPUs (AMD EPYC).", "r²SCAN relaxations and nudged elastic band in the DFT code (63 atoms): 2,400 s on 16 vCPUs (AMD EPYC).", "r²SCAN single points along a jump, with their models in local orbitals, in the DFT code (63 atoms): 1,491 s on 16 vCPUs (Intel Xeon Platinum 8488C).", "PBEsol stresses of the perfect crystal, for its volume, in the DFT code (1 atoms): 7 s on 8 vCPUs (AMD EPYC).", "PBEsol single points along a jump, with their models in local orbitals, in the DFT code (63 atoms): 1,278 s on 16 vCPUs (Intel Xeon).", "RPBE stresses of the perfect crystal, for its volume, in the DFT code (1 atoms): 7 s on 8 vCPUs (AMD EPYC).", "RPBE single points along a jump, with their models in local orbitals, in the DFT code (63 atoms): 1,653 s on 16 vCPUs (Intel Xeon).", "LAK stresses of the perfect crystal, for its volume, in the DFT code (1 atoms): 8 s on 8 vCPUs (AMD EPYC).", "LAK single points along a jump, with their models in local orbitals, in the DFT code (63 atoms): 907 s on 16 vCPUs (Intel Xeon 6975P-C).", "r²SCAN residual resistivity in the DFT code (63 atoms): 256 s on 16 vCPUs (Intel Xeon 6975P-C)."]}